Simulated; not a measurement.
{"formula": "SnBiSb2", "space_group": "R-3m", "property": "Mössbauer parameters", "of": {"nucleus": "121Sb"}, "method": {"name": "r²SCAN+rVV10", "program": "dft", "known_error": "In our tests its isomer shifts missed 16 measured ones by 0.5 mm/s on average, and its quadrupole couplings missed 83 measured ones of various elements, three of them Sb's, by 10% in the median."}, "notes": ["The parameters are for atoms at rest. Velocities are for the γ ray of 37.13 keV. The coupling is eQVzz, for the ground level's tabulated quadrupole moment Q of −543 mb (Stone, IAEA, INDC(NDS)-0833, 2021).", "The isomer shift is against InSb, from the density at the nucleus by a straight line that is fitted to the measured shifts of 16 sites. In our tests that line put InSb itself at +0.47 mm/s, and not at zero. How well it ranks similar crystals hasn't been tested.", "Spin–orbit coupling is left out, which can move the gradients at and beside Sn, Bi and Sb. In our tests it moved some heavy elements' by next to nothing, and Bi's in Bi₂Se₃ by over half."], "caution": "Some of these results are doubtful; see the notes after them.", "structure": {"cell": {"a": 4.387, "c": 21.551}, "sites": [["Sn", "3a", 0, 0, 0], ["Bi", "3b", 0, 0, 0.5], ["Sb", "6c", 0, 0, 0.2538]], "relaxed_in": "r²SCAN+rVV10", "starting_structure": "a calculated one from the Alexandria database"}, "values": {"sites": {"Sb": {"isomer_shift_mm_per_s": -1.65, "quadrupole_coupling_mm_per_s": -0.36, "Vzz_1e21_V_per_m2": 0.83, "asymmetry": 0, "Vzz_axis": "along c"}}}, "ground_state": {"method": "r²SCAN+rVV10", "program": "dft", "energy_above_hull_meV_per_atom": 33, "magnetic_order": "none"}, "notes_on_the_results": {"notes": ["At Sb, a coarser mesh of k-points changes the quadrupole coupling by 0.02 mm/s.", "By Löwdin's projections, Sb's valence shell holds 1.71 s and 3.34 p electrons, of which the p orbital along the axis of Vzz holds 1.11 electrons, and the two across it 1.12 each on average. These counts move charge from anions to cations, so they compare only between sites with like neighbours, and to about 0.03 electron. In our tests an imbalance of under 0.2 electron followed the gradient poorly. In a few test crystals an s electron was worth about −19 mm/s of shift, and a p electron +1."]}, "run_times": {"this_property": ["r²SCAN+rVV10 single point with electric field gradients, 2 runs (4 atoms): 10 s (4,000 k-points) and 15 s (8,788 k-points) on 16 vCPUs (AMD EPYC).", "r²SCAN+rVV10 single point (4 atoms, 2,048 k-points): 29 s on 4 vCPUs (AMD EPYC).", "Together these used 8.6 vCPU-minutes."]}}